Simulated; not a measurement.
{"material": "amorphous Sn₇₅Ga₁₃Zn₁₂ oxide", "nominal_atomic_percent": {"Ga": 4.62, "O": 64.48, "Sn": 26.64, "Zn": 4.26}, "how_its_cells_were_made": "The learned potential PET-MAD-S 1.6 cooled 6 melts of about 100 atoms (starting temperature 3100 to 3600 K) at 68 to 220 K/ps, with its pressure corrected to DFT's, to 45% of their starting temperature, and then to 300 K in a few ps. VASP, in r²SCAN+rVV10 without spin, then relaxed each glass's atoms and volume at 0 K. Springs kept the hot anions from pairing. So fast a quench leaves more disorder than a real glass has, and the composition may really crystallise or unmix.", "cell": "Number 6 of 6. One cell's values scatter about the glass's.", "atoms_in_the_cell": {"Ga": 6, "O": 67, "Sn": 27, "Zn": 4}, "structure": {"method": "A learned potential's quench, last relaxed in r²SCAN+rVV10 by our DFT code.", "cubic_cell_side_angstrom": 10.905, "positions_angstrom": {"Ga": [[0.8, 1.99, 4.23], [4.13, 8.0, 9.87], [6.58, 4.78, 2.78], [1.13, 3.01, 10.1], [8.6, 0.93, 5.48], [4.14, 8.25, 6.89]], "O": [[1.7, 0.98, 10.48], [4.85, 8.65, 3.52], [0.62, 10.49, 1.56], [2.85, 1.37, 7.48], [2.75, 10.3, 3.31], [5.71, 7.86, 10.88], [3.19, 9.46, 5.79], [10.79, 8.99, 6.09], [7.42, 3.41, 9.14], [8.37, 6.62, 9.51], [0.66, 5.01, 2.44], [10.41, 5.2, 5.45], [6.38, 10.0, 9.47], [1.94, 7.33, 4.69], [0.87, 0.32, 5.06], [0.15, 2.48, 0.69], [2.34, 4.8, 7.22], [9.94, 4.66, 8.36], [1.35, 2.86, 5.79], [3.78, 1.86, 4.62], [0.99, 4.92, 10.37], [5.15, 3.37, 6.54], [0.07, 7.09, 0.67], [10.6, 8.61, 3.38], [8.96, 10.89, 3.84], [8.22, 10.13, 6.04], [5.47, 0.36, 6.09], [3.59, 10.11, 0.26], [6.78, 6.2, 7.46], [2.96, 4.89, 4.05], [4.63, 1.38, 9.72], [5.99, 0.64, 3.58], [6.69, 1.38, 0.68], [10.21, 2.95, 3.86], [8.5, 9.21, 8.45], [7.73, 2.37, 4.66], [3.34, 4.35, 1.29], [7.57, 1.33, 7.37], [5.54, 6.3, 2.57], [8.14, 3.91, 6.76], [1.01, 10.47, 8.14], [10.5, 9.56, 10.23], [0.31, 2.44, 8.52], [4.65, 6.86, 5.55], [6.96, 5.25, 4.74], [8.64, 7.33, 5.99], [4.12, 6.99, 8.23], [2.91, 6.68, 10.39], [9.05, 1.61, 9.91], [9.93, 1.68, 6.49], [8.66, 2.27, 1.81], [8.49, 4.75, 2.87], [2.78, 7.3, 2.11], [6.22, 4.02, 0.87], [9.0, 10.53, 1.13], [0.0, 7.11, 8.48], [6.38, 9.97, 1.58], [2.86, 3.4, 9.68], [8.21, 8.0, 1.05], [3.75, 9.38, 8.63], [4.99, 4.57, 9.29], [5.95, 8.72, 6.76], [1.81, 2.08, 2.72], [5.46, 3.46, 3.42], [7.45, 8.14, 3.88], [9.23, 4.48, 0.29], [4.02, 1.74, 1.44]], "Sn": [[4.47, 10.44, 4.46], [6.67, 7.06, 5.61], [8.75, 4.23, 4.84], [5.43, 0.03, 0.09], [9.13, 8.89, 4.79], [3.5, 3.22, 3.01], [4.5, 3.23, 10.87], [9.07, 2.64, 8.13], [6.33, 4.35, 7.77], [6.85, 10.38, 7.48], [1.41, 9.26, 4.67], [10.16, 5.92, 10.03], [7.8, 2.99, 0.13], [10.44, 0.6, 0.07], [2.44, 0.4, 1.57], [10.52, 9.0, 8.2], [7.54, 8.33, 10.04], [0.93, 1.2, 6.95], [7.67, 0.56, 2.38], [5.77, 2.17, 5.03], [3.13, 5.34, 8.9], [10.09, 3.74, 2.0], [1.87, 5.92, 1.09], [6.35, 8.09, 2.16], [10.19, 8.82, 1.35], [3.74, 6.82, 3.76], [2.96, 0.23, 9.09]], "Zn": [[3.2, 3.13, 6.44], [1.01, 5.61, 4.31], [0.48, 4.5, 6.99], [8.88, 6.18, 7.51]]}}, "density": {"method": "The volume that VASP's r²SCAN+rVV10 gave after the learned potential's quench.", "known_error": "It was 4% from the measured density (root mean square) in 45 oxide glasses and dense films.", "g_per_cm3": 6.35}, "thermal_conductivity": {"method": "Calculated by the harmonic theory of Allen and Feldman, in r²SCAN+rVV10 without spin, by our plane-wave PAW DFT code. That relaxed the cell's atoms again at its volume, to 0.003 eV/Å, and found its force constants by perturbation theory, at 500 eV and Γ. They were interpolated to 4×4×4 wavevectors, with the long-ranged forces of the Born charges. A mode's diffusivity sums its couplings to the others by the heat flux, and we gave that sum's delta function a Gaussian's standard deviation of 1 meV, which is four spacings of the lower half of the modes. The modes have Bose–Einstein statistics, and the structure is frozen at every temperature. Anharmonicity, the long free paths of sound waves, any electrons' heat and a film's interfaces are left out.", "known_error": "It usually reads low, and it failed its check on films. For about 55 bulk oxide glasses at room temperature, it gave a median 0.8 of the measured value, and 0.65 to 1.1 for eight in ten. About a quarter of those were measured as diffusivities, which we multiplied by our own heat capacities. For 19 oxide and nitride films the median was 0.8 too, but that range was 0.5 to 1.6, and it predicted the changes between one laboratory's films no better than assuming none. In–Zn and In–Ga–Zn oxides read 0.45 to 0.75, and no oxide of Hf or Zr could be checked. Other temperatures are nearly unchecked, and the cold values can be much lower still, as Si₃N₄'s was at 100 K.", "at_300_k_w_per_m_k": 0.833, "along_x_y_and_z_at_300_k_w_per_m_k": [0.878, 0.764, 0.857], "by_temperature_w_per_m_k": {"100 K": 0.442, "150 K": 0.597, "200 K": 0.704, "250 K": 0.78, "300 K": 0.833, "400 K": 0.899, "500 K": 0.935, "600 K": 0.956}}, "dielectric_response": {"method": "Perturbation theory in r²SCAN+rVV10 by our DFT code, on a shifted 2×2×2 mesh, with the ions' part from the harmonic modes at Γ. One soft mode can dominate that part in a cell.", "known_error": "These weren't themselves checked against measurements. In 356 oxide cells both constants were a median 2% above those of a method in VASP, whose static constant erred by about 25% against measured oxides. That one was 1.6 to 1.8 times too high for five of nine films with much La or Zr, and only 0.4 to 0.6 of the four highest measured constants, those of Nb₂O₅, SrTa₂O₆, LaLuO₃ and a bismuth borate.", "electronic_dielectric_constant": 4.22, "static_dielectric_constant": 14.6, "mean_born_charges_e": {"Ga": 3.08, "O": -2.07, "Sn": 4.11, "Zn": 2.29}}, "notes_on_the_results": {"remarks": ["1 of the 6 melts showed Bragg peaks at first, and ended amorphous only when cooled again, faster."]}, "run_times": ["r²SCAN+rVV10 relaxation, perturbation theory with a field and Allen–Feldman sums in our DFT code (104 atoms): 1,032 s on 16 vCPUs (AMD EPYC)."]}